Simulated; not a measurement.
{"formula": "LaPdAuSn2", "space_group": "I-4m2", "property": "plasma frequency and Fermi velocity", "method": {"name": "r²SCAN", "program": "The DFT code and BoltzTraP2 26.3.1", "known_error": "In our tests on 28 metals, its plasma frequencies missed the measured ones by 13% in the median and were mostly too high, most of all in the magnets Fe and FeSn, at 1.7 and 2.6 times the measured."}, "notes": ["BoltzTraP2 interpolated the bands from 153 irreducible k-points. The sums over the Fermi surface are at 300 K, without spin–orbit coupling. The plasma frequency is Drude's, unscreened. All electrons are taken to have one mean free path λ, which isn't calculated. Correlations that make electrons heavier are left out."], "caution": "The crystal's structure or ground state is in some doubt; see the notes after the results.", "values": {"plasma_frequency_eV": 5.27, "rms_fermi_velocity_1e5_m_per_s": 8.14, "resistivity_times_mean_free_path_1e-16_ohm_m2": 15.0, "lowest_plasma_frequency_eV": 4.78, "highest_plasma_frequency_eV": 6.13, "resistivity_times_mean_free_path_along_best_axis_1e-16_ohm_m2": 11.5, "resistivity_times_mean_free_path_along_worst_axis_1e-16_ohm_m2": 17.7}, "structure": {"cell": {"a": 4.659, "c": 10.973}, "sites": [["La", "2a", 0, 0, 0], ["Pd", "2c", 0, 0.5, 0.25], ["Au", "2d", 0, 0.5, 0.75], ["Sn", "4e", 0, 0, 0.3723]], "relaxed_in": "r²SCAN", "starting_structure": "a guess, made by putting other elements into a known structure and scaling its cell"}, "ground_state": {"method": "r²SCAN", "program": "dft", "energy_above_hull_meV_per_atom": 65, "magnetic_order": "none"}, "notes_on_the_results": {"notes": ["The plasma frequency is 4.78 eV in the ab plane and 6.13 along c, with a root mean square of 5.27. On their own k-mesh, these sums have 0.38 states per eV and atom at the Fermi level.", "The resistivity times λ is 17.7 × 10⁻¹⁶ Ω m² in the ab plane and 11.5 along c, with a harmonic mean of 15.0.", "The remaining notes are on the crystal's structure and ground state.", "The crystal lies 65 meV per atom above another structure of this formula, one from OQMD in space group P2_1/m."]}, "run_times": {"this_property": ["r²SCAN single point with band energies, 3 runs (5 atoms, 400 k-points): from 28 s (bands at 66 k-points) to 62 s (bands at 320 k-points) on 4 vCPUs (Intel Xeon), summing to 2.2 min.", "BoltzTraP2, band interpolation and Boltzmann transport, 2 runs (5 atoms, 3 bands): 8 s (66 irreducible k-points) and 8 s (153 irreducible k-points) on 4 vCPUs (AMD EPYC).", "Together these used 9.7 vCPU-minutes."]}}